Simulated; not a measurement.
{"formula": "Y4Te3Se2S2", "space_group": "C2/m", "property": "Seebeck coefficient against doping and temperature", "of": {"carriers": "electrons"}, "method": {"name": "Boltzmann equation at a constant relaxation time, on HSE06's bands with spin–orbit coupling, as our own script fitted them to its levels and r²SCAN's", "program": "The DFT code and BoltzTraP2 26.3.1", "known_error": "In our only tests with gaps over 1 eV in r²SCAN, on three oxides and TiCoSb, whose gaps reach 2.2 eV, it fell short of all 14 measured coefficients, typically by a third."}, "notes": ["BoltzTraP2 interpolated the bands from 552 k-points that symmetry leaves distinct, and misses further points near the edges by about 1 meV.", "Each mass is that of one parabolic band with as many electrons and the same conductivity or Seebeck coefficient.", "While one sign of carrier conducts, the coefficient depends on how the relaxation time changes with energy, and not on its length. The second set of values has scattering in proportion to the density of states, which in doped crystals missed measurements by more, nearly always falling short, and sometimes had the wrong sign.", "Doping only moves the Fermi level in the static crystal's bands, which is crude at 10²¹ per cm³. Phonon drag and polarons are left out, and whether the crystal can be so doped or so heated isn't calculated.", "The remaining notes are on the crystal's structure and ground state.", "The gap in r²SCAN+rVV10 is typically 20 to 30% too narrow, by our tests."], "caution": "Some of these results are doubtful; see the notes after them.", "values": {"net_doping_per_cm3": [1e+18, 1e+19, 1e+20, 1e+21], "seebeck_coefficient_microvolt_per_K": {"300 K": [-488, -294, -141, -70], "600 K": [-633, -437, -255, -102], "900 K": [-697, -500, -306, -122]}, "seebeck_coefficient_with_scattering_by_density_of_states_microvolt_per_K": {"300 K": [-416, -224, -63, -63], "600 K": [-527, -331, -152, -85], "900 K": [-609, -411, -225, -101]}, "seebeck_coefficient_by_axis_microvolt_per_K": {"best conducting": {"300 K": [-491, -298, -146, -71], "600 K": [-639, -442, -260, -101], "900 K": [-699, -501, -307, -119]}, "second": {"300 K": [-465, -270, -101, -95], "600 K": [-563, -366, -180, -159], "900 K": [-628, -542, -355, -203]}, "third": {"300 K": [-470, -277, -118, -11], "600 K": [-624, -428, -254, -55], "900 K": [-739, -430, -238, -89]}}, "conductivity_over_relaxation_time_1e18_per_ohm_m_s": {"300 K": [0.062, 0.62, 5.8, 46], "600 K": [0.053, 0.53, 5.1, 43], "900 K": [0.047, 0.47, 4.6, 41]}, "conductivity_over_relaxation_time_by_axis_1e18_per_ohm_m_s": {"best conducting": {"300 K": [0.16, 1.6, 15, 130], "600 K": [0.14, 1.4, 14, 120], "900 K": [0.13, 1.3, 13, 110]}, "second": {"300 K": [0.017, 0.17, 1.4, 3.8], "600 K": [0.01, 0.1, 0.85, 5.3], "900 K": [0.0065, 0.064, 0.63, 6.7]}, "third": {"300 K": [0.0093, 0.091, 0.76, 3.3], "600 K": [0.0068, 0.067, 0.62, 3.3], "900 K": [0.0064, 0.064, 0.58, 3.1]}}, "fermi_level_above_the_conduction_band_bottom_eV": {"300 K": [-0.08, -0.02, 0.07, 0.21], "600 K": [-0.23, -0.11, 0.02, 0.21], "900 K": [-0.41, -0.23, -0.05, 0.19]}, "conductivity_mass_in_electron_masses": {"300 K": [0.45, 0.46, 0.49, 0.62], "600 K": [0.53, 0.53, 0.55, 0.65], "900 K": [0.6, 0.6, 0.61, 0.69]}, "seebeck_mass_in_electron_masses": {"300 K": [0.96, 0.97, 1.2, 2.4], "600 K": [1.5, 1.5, 1.6, 1.8], "900 K": [1.6, 1.6, 1.7, 1.5]}, "highest_power_factor_over_relaxation_time_1e10_W_per_m_K2_s": {"300 K": 27, "600 K": 53, "900 K": 69}, "doping_at_that_power_factor_per_cm3": {"300 K": 6e+20, "600 K": 6e+20, "900 K": 6e+20}, "seebeck_coefficient_at_that_power_factor_microvolt_per_K": {"300 K": -95, "600 K": -143, "900 K": -169}, "with_a_coefficient_of_at_least_100_microvolt_per_K": {"highest_power_factor_over_relaxation_time_1e10_W_per_m_K2_s": {"300 K": 27}, "doping_at_that_power_factor_per_cm3": {"300 K": 5e+20}, "seebeck_coefficient_at_that_power_factor_microvolt_per_K": {"300 K": -101}}, "gap_of_these_bands_eV": 1.99}, "structure": {"cell": {"a": 6.864, "b": 13.905, "c": 6.795, "beta": 104.4}, "sites": [["Y", "8j", 0.2355, 0.3406, 0.7526], ["Te", "2a", 0, 0, 0], ["Te", "4i", 0.3761, 0, 0.6346], ["Se", "4h", 0, 0.2037, 0.5], ["S", "4g", 0, 0.2817, 0]], "relaxed_in": "r²SCAN+rVV10", "starting_structure": "a calculated one, made by putting other elements into a structure from the Materials Project or the Crystallography Open Database and relaxing it with the learned potential PET-OMat"}, "ground_state": {"method": "r²SCAN+rVV10", "program": "dft", "energy_above_hull_meV_per_atom": 13, "magnetic_order": "none"}, "notes_on_the_results": {"notes": ["The bands are r²SCAN's, corrected by a fit to HSE06's own levels at 36 k-points. Near the edges the fit misses a point that is left out of it by about 4 meV, on average.", "The bands have a gap of 1.99 eV, against a gap of 1.57 eV in r²SCAN with spin–orbit coupling.", "Within 0.3 eV of their bottom, the conduction bands have minima at the zone-boundary point k = (0, 0, 0.5) (one valley), at a point near k = (0.25, 0.98, −0.25) (2 valleys, 0.15 eV higher) and at the zone-boundary point k = (0, 1, 0) (one valley, 0.23 eV higher). Here k is in the reciprocal axes of the conventional cell. Valleys with a barrier of under 15 meV between them count as one.", "The values without an axis are for grains of all orientations side by side. In so low a symmetry the axes are the conductivity's principal ones, which are found anew at each doping and temperature. It can conduct under 5% as well along the second and along the third as it does at best, so the coefficient there is of little use.", "The highest power factor is sought among the dopings of 10¹⁷ to 10²¹ per cm³ that give the coefficient the carriers' own sign, and leave the Fermi level within 0.5 eV of the gap. At 300 K its coefficient is under 100 μV/K in size, so the carriers' own conduction of heat would leave a poor thermoelectric."]}, "run_times": {"this_property": ["r²SCAN single point, 2 runs (11 atoms): 15 s (36 k-points) and 22 s (135 k-points) on 4 vCPUs (AMD EPYC).", "r²SCAN single point with band energies (11 atoms, 36 k-points, bands at 81 k-points): 11 s on 16 vCPUs (AMD EPYC).", "r²SCAN single point with band energies (11 atoms, 36 k-points, bands at 14 k-points): 12 s on 4 vCPUs (AMD EPYC).", "r²SCAN+SOC single point with band energies, 10 runs (11 atoms, 36 k-points): from 11 s (bands at 6 k-points) to 85 s (bands at 83 k-points) on 16 vCPUs, summing to 6.1 min.", "Gaussian-process model of a hybrid's correction to the bands, 3 runs: 2 s each on 4 vCPUs (AMD EPYC), summing to 6 s.", "HSE06+SOC single point with band energies, 2 runs (11 atoms, 12 k-points, light settings): 1.9 min (bands at 12 k-points) and 2.4 min (bands at 18 k-points) on 16 vCPUs (AMD EPYC).", "BoltzTraP2, band interpolation and Boltzmann transport (11 atoms, 9 bands, 552 irreducible k-points): 4 s on 4 vCPUs (AMD EPYC).", "BoltzTraP2, band interpolation and search for valleys (11 atoms, 9 bands, 552 irreducible k-points): 3 s on 4 vCPUs (AMD EPYC).", "Together these used 2.9 vCPU-hours."]}}